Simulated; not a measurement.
{"formula": "S", "space_group": "P3_221", "property": "phonon spectrum", "method": {"name": "harmonic phonons by finite displacements in r²SCAN+rVV10", "program": "The DFT code for the forces and phonopy 4.13 for the interpolation, with our own scripts for the force constants and sums", "known_error": "In our tests of r²SCAN on insulators without moments, the highest optical frequency at Γ, without any longitudinal shift, was typically 1.3% from the measured one (91 crystals) and the entropy at 298 K 1.2% (62), with nine in ten within about 6 and 4%, but one soft polar mode was 30% too low."}, "notes": ["The force constants are from frozen waves at 6 distinct wavevectors, on a superlattice that is at least 15 Å across.", "The zone's boundary is listed only where a wave doubles the cell.", "The sums over the modes are given whether or not the crystal survives to each temperature, and leave out anharmonicity and thermal expansion.", "An element's Born charges are left out, though with three or more atoms in the cell they can raise longitudinal modes near Γ.", "An instability between the calculated wavevectors could be missed, as could a weak one to a uniform strain.", "The Debye temperature is that of a Debye spectrum with the same mean frequency, and can lie far from the usual one, which rests on the sound waves.", "The dispersion's lines are in the reciprocal axes of the conventional cell, and run from Γ up to the wave that doubles the primitive cell. A point with * is interpolated, which is least sure for the lowest branches, and can make a real mode imaginary.", "The remaining notes are on the crystal's structure and ground state.", "Another structure of this formula, a measured one (COD 9011362) in space group Fddd, made of separate S₈ molecules, lies 22 meV per atom below the crystal.", "The gap in r²SCAN+rVV10 is typically 20 to 30% too narrow, by our tests."], "caution": "Some of these results are doubtful; see the notes after them.", "structure": {"cell": {"a": 7.526, "c": 4.368}, "sites": [["S", "3a", 0.1132, 0, "2/3"], ["S", "6c", 0.234, 0.6888, 0.0953]], "relaxed_in": "r²SCAN+rVV10", "starting_structure": "a calculated one from the Materials Project"}, "values": {"has_imaginary_modes": null, "highest_frequency_cm-1": 505, "optical_frequencies_at_gamma_cm-1": [23, 41, 62, 72, 72, 72, 81, 81, 120, 224, 224, 233, 233, 247, 247, 418, 418, 427, 427, 430, 430, 482, 501, 505], "frequencies_at_zone_boundary_cm-1": {"M": [17, 28, 36, 40, 45, 54, 59, 67, 67, 72, 88, 117, 225, 226, 231, 233, 247, 251, 418, 419, 427, 428, 429, 430, 483, 502, 502], "A": [55, 55, 79, 79, 85, 92, 104, 104, 105, 149, 155, 158, 216, 216, 227, 227, 232, 232, 340, 350, 352, 452, 452, 466, 466, 470, 470], "L": [61, 66, 70, 74, 85, 90, 99, 106, 114, 151, 152, 154, 218, 222, 223, 225, 231, 231, 340, 350, 351, 452, 453, 467, 468, 468, 469]}, "dispersion_cm-1": {"(ζ, 0, 0)": {"ζ = 0": [0, 0, 0, 23, 41, 62, 72, 72, 72, 81, 81, 120, 224, 224, 233, 233, 247, 247, 418, 418, 427, 427, 430, 430, 482, 501, 505], "ζ = 1/4*": [20, 21, 23, 38, 39, 55, 63, 65, 71, 82, 85, 119, 224, 224, 232, 233, 247, 249, 418, 418, 427, 427, 429, 429, 482, 501, 504], "ζ = 1/2": [17, 28, 36, 40, 45, 54, 59, 67, 67, 72, 88, 117, 225, 226, 231, 233, 247, 251, 418, 419, 427, 428, 429, 430, 483, 502, 502]}, "(ζ, ζ, 0)": {"ζ = 0": [0, 0, 0, 23, 41, 62, 72, 72, 72, 81, 81, 120, 224, 224, 233, 233, 247, 247, 418, 418, 427, 427, 430, 430, 482, 501, 505], "ζ = 1/3*": [20, 20, 30, 45, 45, 54, 64, 64, 72, 78, 78, 117, 227, 227, 228, 232, 249, 249, 419, 419, 427, 428, 428, 429, 483, 502, 502], "ζ = 1/2": [17, 28, 36, 40, 45, 54, 59, 67, 67, 72, 88, 117, 225, 226, 231, 233, 247, 251, 418, 419, 427, 428, 429, 430, 483, 502, 502]}, "(0, 0, ζ)": {"ζ = 0": [0, 0, 0, 23, 41, 62, 72, 72, 72, 81, 81, 120, 224, 224, 233, 233, 247, 247, 418, 418, 427, 427, 430, 430, 482, 501, 505], "ζ = 1/4": [32, 44, 51, 65, 73, 74, 85, 90, 111, 141, 152, 154, 175, 183, 200, 249, 251, 265, 376, 384, 387, 438, 451, 452, 469, 486, 488], "ζ = 1/2": [55, 55, 79, 79, 85, 92, 104, 104, 105, 149, 155, 158, 216, 216, 227, 227, 232, 232, 340, 350, 352, 452, 452, 466, 466, 470, 470]}}, "density_of_states": {"bin_width_cm-1": 40, "percent_of_modes": [3, 20, 13, 5, 7, 9, 9, 0, 3, 4, 7, 13, 5]}, "mean_frequency_cm-1": 233, "debye_temperature_of_the_mean_frequency_K": 448, "widest_gap_cm-1": 75, "branch_groups": [{"branches": 18, "range_cm-1": [0, 265]}, {"branches": 9, "range_cm-1": [340, 505]}], "zero_point_energy_meV_per_atom": 43.4, "vibrational_free_energy_meV_per_atom": {"50 K": 43, "100 K": 38, "200 K": 20, "298 K": -8, "600 K": -133, "1000 K": -357}, "vibrational_entropy_J_per_K_mol_atoms": {"50 K": 4.9, "100 K": 11.9, "200 K": 22.9, "298 K": 31.1, "600 K": 47.3, "1000 K": 59.7}, "isochoric_heat_capacity_J_per_K_mol_atoms": {"50 K": 7.4, "100 K": 12.8, "200 K": 19.0, "298 K": 21.7, "600 K": 24.0, "1000 K": 24.6}, "isochoric_specific_heat_at_298_K_J_per_g_K": 0.678, "mean_on_site_force_constant_N_per_m": {"S": 150}, "rms_displacement_along_one_axis_at_298_K_Å": null, "rms_displacement_along_one_axis_at_0_K_Å": null, "rms_displacement_by_axis_at_298_K_Å": null}, "measured": ["Measured on S (Fddd): Debye temperature 180 K (calorimetric, from specific heat between 1/2 and 3/4 of the Debye temperature).", "Measured on S (Fddd): Debye temperature 165 K (for 0 to 10 K).", "Measured on S (α, orthorhombic, Fddd): Debye temperature 527 K (298 K).", "Measured on S (rhombic, Fddd): heat capacity 22.7 J/(mol K) (298 K).", "Measured on S (Fddd): heat capacity 22.6 J/(mol K) (298.15 K, evaluated table of thermochemical data).", "Measured on S (α, orthorhombic, Fddd): heat capacity 22.64 J/(mol K) (298 K).", "Measured on S (orthorhombic (rhombic), Fddd): highest zone-centre phonon 473 cm⁻¹ (polycrystal, 300 K, Raman-active Ag internal mode, Raman scattering).", "Measured on S (orthorhombic S8, Fddd): highest zone-centre phonon 470 cm⁻¹ (powder, Raman).", "Measured on S (Fddd): standard entropy 32.6 J/(mol K) (298 K).", "Measured on S (orthorhombic, Fddd): standard entropy 7.62 cal/(mol K), or 31.9 J/(K·mol of atoms).", "Measured on S (Fddd): standard entropy 7.62 cal/(mol K), or 31.9 J/(K·mol of atoms) (single crystal, 298 K)."], "ground_state": {"method": "r²SCAN+rVV10", "program": "dft", "energy_above_hull_meV_per_atom": 22, "magnetic_order": "none"}, "notes_on_the_results": {"notes": ["A mode at Γ or on the zone's boundary is too soft, beside the calculation's noise, to be sure of its frequency or that it's real, so the displacements are unsettled and may be far off, and the sums at 50 to 200 K are less sure than the rest."]}, "run_times": {"this_property": ["r²SCAN+rVV10 single point (9 atoms, 128 k-points): 11 s on 4 vCPUs (AMD EPYC).", "r²SCAN+rVV10 single point, 62 runs: from 6 s (9 atoms, 128 k-points) to 27 s (18 atoms, 64 k-points) on 16 vCPUs, summing to 15 min.", "phonopy, phonon spectrum and thermal properties from given force constants (9 atoms): 2 s on 4 vCPUs (AMD EPYC).", "phonopy, phonon density of states from given force constants (9 atoms): 2 s on 4 vCPUs (AMD EPYC).", "phonopy, phonon dispersion from given force constants (9 atoms): 2 s on 4 vCPUs (AMD EPYC).", "Together these used 3.9 vCPU-hours."]}}